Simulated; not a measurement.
{"formula": "Ti3AuGa2", "space_group": "P4/mmm", "property": "altermagnetism and spin splitting", "method": {"name": "r²SCAN", "program": "dft", "known_error": "Its classing of a given order agreed with a second analysis for all 137 antiferromagnets in our tests, so it is as sure as the calculated order and structure."}, "notes": ["The values leave out spin–orbit coupling.", "The remaining notes are on the crystal's structure and ground state.", "r²SCAN can give a metal moments that are too large, or that the real one lacks, and can choose the wrong order."], "caution": "The crystal's structure or ground state is in some doubt; see the notes after the results.", "structure": {"cell": {"a": 2.841, "c": 11.819}, "sites": [["Ti", "1a", 0, 0, 0], ["Ti", "2g", 0, 0, 0.3266], ["Au", "1d", 0.5, 0.5, 0.5], ["Ga", "2h", 0.5, 0.5, 0.1643]], "relaxed_in": "r²SCAN", "starting_structure": "a calculated one from the Alexandria database"}, "values": {"is_altermagnet": false, "largest_spin_moment_within_a_sphere_μB": 0.52}, "ground_state": {"method": "r²SCAN", "program": "dft", "energy_above_hull_meV_per_atom": 17, "magnetic_order": "antiferromagnetic"}, "notes_on_the_results": {"notes": ["In the calculated order, spins are opposed in half of the Ti2–Ti2 pairs at 2.84 Å and in half at 4.02 Å. An element's sites are numbered as they come in the structure. The real crystal's pattern can be another.", "It isn't an altermagnet, since a translation takes one spin's atoms to the other's, which makes the two spins' bands the same at every k-point. None of the orders that were searched is one.", "The remaining notes are on the crystal's structure and ground state.", "In its magnetic order, a distortion shifts atoms by up to 0.02 Å, which is averaged out in the structure that is given."]}}